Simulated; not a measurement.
{"fragment": "cyclo[CCCH2CHCHCCHCH]", "formula": "C8H6", "face": "IrAl(110)", "about": "Part of a network of reactions for the thermal atomic layer deposition of IrAl on itself. The slab was cut from the crystal at rev-vdW-DF2's lattice (a = 3.006 Å), and is 6.5 Å thick, with its lowest 50% of atoms held and Al and Ir outermost. In rev-vdW-DF2 it had the lowest surface energy, by only 1 to 3%, of 8 endings of 5 low-index faces that aren't polar, each in its smallest cell, at chemical potentials midway between those of the film's equilibria with its two neighbouring solids. In rev-vdW-DF2's tests of this slab with Cl, CO and an adatom, a finer k-mesh than the energies' moved an energy of adsorption by up to 0.04 eV (2.2%), a wider cell (where the site was the same) by 0.02 eV (1.0%), and more held layers by 0.08 eV (4.1%), where the percentages are of those energies' mean size.", "method": "Plane-wave PAW DFT. rev-vdW-DF2 made the structures and vibrations, from starts that learned potentials proposed, and r²SCAN+rVV10, optB88-vdW and RPBE are single points on those structures. optB88-vdW is close kin to rev-vdW-DF2, so their agreement shows little, and RPBE has no dispersion, so it binds large fragments too weakly. A star marks what is adsorbed. Each fragment is alone in its cell on a clean face, where a film that grows is crowded and rough. Energies are electronic, with no zero-point energy unless they say so. The slab is Al32Ir32, with its lowest 32 atoms held, in a cell of 1.02 nm² by 22.5 Å, with a dipole correction. Its k-mesh is 2×2 shifted for structures and 3×3 for energies, which are extrapolated from a Gaussian smearing of 0.2 eV. Each energy had a search for lower electronic states. rev-vdW-DF2's also tested for a magnet, and the other methods have spin only where it found one. Free molecules and solids were relaxed in rev-vdW-DF2 too, in cells and meshes of their own, and each method has one cutoff for them and the slab. Atoms count as bonded within 1.22 times the sum of their covalent radii plus 0.1 Å, and hollows of different stacking aren't told apart. Wavenumbers are with the slab held still, so by the reduced mass the stretch of a bond to one of its atoms is too low, by up to about half where that atom is much the lighter.", "search": "The learned potential PET-MAD relaxed 112 starts, which were made by docking it at random sites. It then tried 96 changes to the lowest. Another learned potential relaxed 144 more starts. DFT relaxed 3 of the proposed structures.", "known_errors": ["Against 9 binding energies of H, O and small molecules on Ru, Rh and Ir, derived from measurements, the mean absolute error was 0.33 eV (29% of the mean size) in rev-vdW-DF2, 0.49 (43%) in r²SCAN+rVV10, 0.33 (29%) in optB88-vdW and 0.29 (25%) in RPBE. In rev-vdW-DF2, all of them were too strong. RPBE's error is mostly that of NH₃ and two alkanes, which it binds too weakly or not at all. In rev-vdW-DF2, 7 differences between them of over 0.2 eV (0.61 on average) were 25% off, and 100% had the right sign. So rev-vdW-DF2 missed our pass mark (0.2 eV and 25%, with differences under 50% off and 85% right in sign). Trends between faces are barely tested. No measured case had a halogen, a precursor or a large ligand, or was on Mo or a compound.", "A random 75 early fragments were searched again, about three times as hard and from another seed. In rev-vdW-DF2 that found a state over 0.1 eV lower (3% of a mean formation energy) in 6 of them, by at most 0.8 eV. The larger ones among them had had about 50 to 65 starts on PET-MAD, where later ones have 112."], "first_starts_that_became_something_else_on_PET-MAD": {"[C]1[CH][CH][C]2[CH][CH][CH2][C]12*": 6, "[C]1[C][CH2][CH]2[CH][C]2[CH][CH]1*": 3, "[C]1[C][CH]2[C][C]2[CH2][CH2][CH]1*": 1, "cyclo[CCCH2CHCHCCCH]* + H*": 1, "others": 3}, "formation_energy_eV": {"reaction": "8 CH4(g) → cyclo[CCCH2CHCHCCHCH]* + 13 H2(g)", "rev-vdW-DF2": 9.08, "r²SCAN+rVV10": 10.08, "optB88-vdW": 9.26, "RPBE": 11.72, "range": "2.64 eV, 26% of their mean size (1.00 eV without RPBE)", "signs": "agree"}, "in_rev-vdW-DF2": {"bonded": "C to 1 Al and 1 Ir (×2); C to 1 Ir (×3)", "bonds_to_the_slab_Å": {"C1–Ir(s)": [2.1], "C1–Al(s)": [2.25], "C2–Ir(s)": [2.13], "C2–Al(s)": [2.14], "C6–Ir(s)": [2.29], "C8–Ir(s)": [2.22], "C10–Ir(s)": [1.95]}, "own_bonds_Å": {"C1–C2": 1.38, "C2–C3": 1.52, "C3–C6": 1.54, "C6–C8": 1.44, "C8–C10": 1.49, "C10–C11": 1.47, "C1–C13": 1.47, "C11–C13": 1.36}, "bader_charge_e": -1.02, "bader_charges_e": {"C1": -0.33, "C2": -0.43, "C3": 0.04, "C6": -0.12, "C8": -0.1, "C10": -0.2, "C11": -0.06, "C13": -0.05}, "work_function_eV": {"clean": 5.22, "with_it": 4.2}, "d_band_centre_of_the_bonded_atoms_when_clean_eV": -1.69, "largest_move_of_a_slab_atom_Å": 0.26, "wavenumbers_cm-1": "150 163 205 234 267 295 349 357 405 436 457 525 601 621 651 720 779 787 825 892 907 916 964 970 1049 1088 1133 1147 1168 1229 1294 1324 1354 1413 1424 1511 2893 2960 2963 3020 3033 3057", "poses_and_their_eV_above_it_on_the_structures_mesh": [["C to 1 Al and 1 Ir (×2); C to 1 Ir (×3)", 0.0], ["C to 2 Al and 1 Ir (×3); C to 1 Ir (×3); C to 1 Al and 1 Ir", 0.29], ["C to 1 Al and 1 Ir (×2); C to 1 Ir (×2)", 0.69]], "structure_Å": "C1 0.00 0.00 1.53; C2 0.89 1.05 1.48; C3 2.04 1.23 2.45; H4 1.75 0.86 3.45; H5 2.26 2.31 2.56; C6 3.34 0.50 2.07; H7 4.23 0.96 2.51; C8 3.41 -0.93 1.95; H9 4.27 -1.44 2.42; C10 2.23 -1.80 1.69; C11 1.11 -1.90 2.63; H12 1.11 -2.74 3.35; C13 0.04 -1.07 2.53; H14 -0.86 -1.25 3.14; Al(s) 1.36 -0.11 -0.26; Ir(s) -1.26 -0.05 -0.15; Ir(s) 0.46 2.32 -0.17; Ir(s) 3.97 -0.12 -0.04; Ir(s) 2.25 -2.53 -0.11"}, "run_times": ["a search for a fragment's poses with the learned potential PET-MAD (78 atoms): 463 s on 16 vCPUs (Intel Xeon).", "relaxations with a learned potential, and not DFT (78 atoms): 18 s on one shared H100.", "rev-vdW-DF2 relaxation of a slab, 4 runs (64 to 78 atoms): 18 to 127 s each on 16 vCPUs (AMD EPYC, Intel Xeon).", "rev-vdW-DF2 single point on a slab, with a search for lower electronic states, 3 runs (64 to 78 atoms): 18 to 245 s each on 16 vCPUs (AMD EPYC, Intel Xeon).", "r²SCAN+rVV10 single point on a slab, with a search for lower electronic states, 2 runs (64 to 78 atoms): 67 to 320 s each on 16 vCPUs (AMD EPYC, Intel Xeon).", "optB88-vdW single point on a slab, with a search for lower electronic states, 2 runs (64 to 78 atoms): 24 to 68 s each on 16 vCPUs (AMD EPYC, Intel Xeon).", "RPBE single point on a slab, with a search for lower electronic states, 2 runs (64 to 78 atoms): 18 to 25 s each on 16 vCPUs (AMD EPYC).", "rev-vdW-DF2 force constants of an adsorbate by finite differences in the DFT code, 3 runs (78 atoms): 263 to 624 s each on 16 vCPUs (AMD EPYC, Intel Xeon)."]}